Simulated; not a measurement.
{"formula": "Cs2ReBr2Cl4", "space_group": "I4/mmm", "property": "relaxed structure and formation energy", "method": {"name": "r²SCAN+rVV10", "program": "dft"}, "notes": ["A learned potential took the relaxation's first steps, and DFT finished it. No distortion of lower symmetry was looked for, except any that an order of spins or orbitals brings, so the crystal may be unstable against one.", "The values with spin–orbit coupling rest on a further run, with no atom moved and the spins started along c. All the others leave it out.", "The hull is built from a list of measured and predicted phases of these elements, in the same method. Most of those were relaxed by a learned potential and then loosely by DFT, which in a few left the potential's cell as it was.", "In our tests the cohesive energies of 22 transition metals missed by 0.4 eV per atom on average, and a compound carries its elements' errors in proportion.", "The formation energy is relative to bcc Cs, hcp Re, solid Br₂ and Cl₂ molecules.", "Our list of phases has no other structure of this formula, so none was compared.", "Its gap is called direct or indirect in the zone of the magnetic cell, which is twice as large as the crystal's primitive cell and folds its bands.", "Without a U, the gap in r²SCAN+rVV10 of a compound with moments on an open d shell can be several times too narrow.", "With spin–orbit coupling a gap in r²SCAN+rVV10 is usually too narrow, so it needn't be nearer the real one than the gap without.", "The magnetic orders were compared without spin–orbit coupling, which is strong on Re, and can change which is lowest.", "r²SCAN+rVV10 can choose the wrong magnetic order, or give one to a crystal that really has none."], "structure": {"cell": {"a": 7.41, "c": 10.063}, "sites": [["Cs", "4d", 0, 0.5, 0.25], ["Re", "2a", 0, 0, 0], ["Br", "4e", 0, 0, 0.2507], ["Cl", "8h", 0.226, 0.226, 0]], "relaxed_in": "r²SCAN+rVV10", "before_relaxation": {"source": "a calculated one from the Alexandria database", "space_group": "I4/mmm", "cell": {"a": 7.691, "c": 10.552}, "sites": [["Cs", "4d", 0, 0.5, 0.25], ["Re", "2a", 0, 0, 0], ["Br", "4e", 0, 0, 0.2411], ["Cl", "8h", 0.219, 0.219, 0]]}}, "values": {"formation_energy_eV_per_atom": -1.569, "energy_above_hull_meV_per_atom": 2, "cohesive_energy_eV_per_atom": 3.54, "band_gap_eV": 1.97, "gap_is_direct": false, "least_direct_gap_eV": 2.02, "density_g_per_cm3": 4.53, "volume_Å3_per_atom": 30.7, "magnetic_order": "antiferromagnetic", "kind_of_order_is_decided_in_this_method": true, "net_moment_μB_per_formula_unit": 0.0, "formation_energy_with_spin_orbit_eV_per_atom": -1.56, "band_gap_with_spin_orbit_eV": 1.72, "dimensions_of_bonding": 3, "is_polar": false, "nearest_neighbours_Å": {"Re–Cl": 2.37, "Re–Br": 2.52, "Cs–Cl": 3.64}, "neighbours": {"Cs": "8 Cl at 3.64 Å and 4 Br at 3.71 Å [CsCl₈Br₄ cuboctahedron]", "Re": "4 Cl at 2.37 Å and 2 Br at 2.52 Å [ReCl₄Br₂ octahedron]", "Br": "1 Re at 2.52 Å and 4 Cs at 3.71 Å", "Cl": "1 Re at 2.37 Å and 4 Cs at 3.64 Å"}, "lowest_mixture_of_other_formulas": [{"formula": "Cs2ReCl6", "space_group": "Fm-3m", "share_of_atoms": 0.667, "formation_energy_eV_per_atom": -1.718, "structure_is_from": "the Materials Project"}, {"formula": "Cs2ReBr6", "space_group": "Fm-3m", "share_of_atoms": 0.333, "formation_energy_eV_per_atom": -1.277, "structure_is_by_analogy": true}], "energy_above_that_mixture_meV_per_atom": 2}, "notes_on_the_results": {"on_the_method": {"known_error": "On compounds with a large volume per atom in our tests, it missed measured formation enthalpies by 0.06 eV per atom and volumes by 1.7% on average. Its competing phases and elements may have used any of our builds. Put on one zero, their energies agreed within 0.13 meV per atom in nine of ten, but about one magnetic run in fifty ended in another state."}}, "run_times": {"relaxation_and_ground_state": ["The learned potential PET-MAD, first guess at the structure, which DFT may not use (9 atoms): 12 s on 4 vCPUs (Intel Xeon).", "r²SCAN+rVV10 single point, 10 runs: from 6 s (9 atoms, 3×3×3 k-mesh, light settings) to 17 s (9 atoms, 144 k-points, spin-polarised) on 4 vCPUs (Intel Xeon), summing to 2.1 min.", "r²SCAN+rVV10 single point (18 atoms, 72 k-points, spin-polarised): 20 s on 16 vCPUs (Intel Xeon).", "r²SCAN+rVV10 relaxation (9 atoms, 45 k-points, spin-polarised, 4 steps): 13 s on 16 vCPUs (Intel Xeon).", "r²SCAN+rVV10 single point with band energies, 4 runs (18 atoms, spin-polarised): from 13 s (72 k-points, bands at 6 k-points) to 34 s (72 k-points, bands at 13 k-points) on 16 vCPUs (Intel Xeon), summing to 75 s.", "r²SCAN+rVV10+SOC single point with band energies, 2 runs (18 atoms, 18 k-points): 35 s (with a search for the band edges over many further k-points) and 37 s (bands at 10 k-points) on 16 vCPUs (Intel Xeon).", "Together these used 57 vCPU-minutes."]}}